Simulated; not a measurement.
{"formula": "Sb2S3", "space_group": "Pnma", "property": "sound speeds, the Debye temperature, and rough estimates of the thermal conductivity", "method": {"name": "Christoffel's equation for sound, starting from the crystal as relaxed in RPBE", "program": "dft", "in_general": "The elastic constants, from strained cells in the ground state's own method, give the speeds and the Debye temperature. Cahill's model gives the conductivity of a glass, and Slack's formula a rough one for the crystal, with no scattering calculated and the anharmonicity guessed from Poisson's ratio. In our test on 51 measured crystals, with r²SCAN's elastic constants, Slack's was typically off by a factor of 2.6, either way. The ground state's own program gives the stresses. Our own scripts fit the elastic constants to them, and apply the published formulas."}, "caution": "Some of these results are doubtful; see the notes after them.", "values": {"longitudinal_sound_speed_of_a_polycrystal_in_km/s": null, "shear_sound_speed_of_a_polycrystal_in_km/s": null, "Debye_mean_of_the_sound_speeds_in_km/s": null, "highest_sound_speed_in_any_direction_in_km/s": null, "lowest_sound_speed_in_any_direction_in_km/s": null, "acoustic_impedance_of_a_polycrystal_in_MRayl": null, "Debye_temperature_from_the_elastic_constants_in_K": null, "least_lattice_thermal_conductivity_at_300_K_by_Cahill's_model_in_W/(m_K)": null, "lattice_thermal_conductivity_at_300_K_by_Slack's_formula_in_W/(m_K)": null}, "structure": {"cell": {"a": 15.189, "b": 3.894, "c": 11.482}, "sites": [["Sb", "4c", 0.0376, 0.25, 0.1652], ["Sb", "4c", 0.3895, 0.25, 0.9628], ["S", "4c", 0.0374, 0.25, 0.6237], ["S", "4c", 0.1632, 0.25, 0.3141], ["S", "4c", 0.3924, 0.25, 0.5538]], "relaxed_in": "RPBE", "starting_structure": "a measured one from the Crystallography Open Database"}, "notes_on_the_results": {"notes": ["Sound, from the elastic constants by the DFT code's RPBE: there are no speeds to give.", "Elastic constants in GPa (atoms relaxed under strains of about 1%, x along a and y in the plane of a and b): C₁₁ = 2.2, C₁₂ = 1.5, C₁₃ = 1.5, C₂₂ = 57.3, C₂₃ = 8.3, C₃₃ = 11.8, C₄₄ = 14.9, C₅₅ = 1.5, C₆₆ = −0.4.", "No moduli are given, since the strain ε₆ costs too little to tell whether the crystal is mechanically stable."], "on_the_method": {"caveats": ["Its layers, chains or molecules are all but unbound in this functional, so its volume probably depends on where the relaxation stopped."]}}, "run_times": {"this_calculation": ["RPBE relaxation in a fixed cell for the elastic constants, 7 runs (20 atoms, 32 k-points): from 24 s (4 steps) to 2.3 min (7 steps) on 16 vCPUs (Intel Xeon), summing to 9.6 min."]}}